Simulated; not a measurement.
{"formula": "TlCr5Se8", "space_group": "C2/m", "property": "relaxed structure and ground state", "method": {"name": "r²SCAN+D3", "program": "dft", "in_general": "The crystal is relaxed with density functional theory in a plane-wave PAW code, using r²SCAN+D3, with spin. That is r²SCAN, a meta-GGA functional, with the D3(BJ) correction for dispersion forces. DFT starts from a learned potential's guess (PET-MAD or PET-OMat) where that lies near the starting structure, and from the starting structure too where the guess goes far. A few collinear magnetic orders are tried wherever a moment survives, and the relaxation keeps the starting symmetry unless such an order lowers it. All this is at 0 K, for perfectly ordered crystals, without zero-point energy, spin–orbit coupling or a Hubbard U. D3 adds an attraction between pairs of atoms, whose strength goes by their elements and their numbers of neighbours. It is used with Becke–Johnson damping and without its three-body term. D4 has one, but its pair terms differ too, since they depend on charges and have other fitted numbers. In the binding between layers, chains or molecules, that difference outweighed the triples in about half of 38 crystals that we compared. For some elements the pairs' strength can change abruptly with the number of neighbours, which put steps of up to 75 meV per atom in the energies of their measured crystals as we scaled the cells. Such steps turned up with Cr, Mn, Fe, Co, Ni, Ge, Mo, Tc, Ru, Pd, In, Sn, W, Re, Tl and Pb, though seldom with some of them.", "caveats": ["Spin–orbit coupling, which is left out, may narrow or close this gap. In our tests on 202 insulators with thallium, pooled over methods from PBE and r²SCAN to hybrids and G₀W₀, it took 0.15 eV off the gap in the median, and up to 1.0."]}, "notes": ["The dispersion term of r²SCAN+D3 can change abruptly with an atom's number of neighbours. As we scaled measured crystals' cells, this put steps of up to 53 meV per atom in the energies of some with Cr, and of up to 6 meV per atom in the energies of some with Tl. We didn't check this crystal or its elements' references for such a step. One could make its cell and energy wrong."], "caution": "Some of these results are doubtful; see the notes after them.", "structure": {"cell": {"a": 18.764, "b": 3.648, "c": 9.01, "beta": 104.83}, "sites": [["Tl", "2a", 0, 0, 0], ["Cr", "2d", 0, 0.5, 0.5], ["Cr", "4i", 0.1581, 0, 0.476], ["Cr", "4i", 0.2041, 0, 0.835], ["Se", "4i", 0.0752, 0, 0.6546], ["Se", "4i", 0.2618, 0, 0.343], ["Se", "4i", 0.3305, 0, 0.0087], ["Se", "4i", 0.4151, 0, 0.6767]], "relaxed_in": "r²SCAN+D3", "starting_structure": "a measured one from the Crystallography Open Database", "before_relaxation": {"space_group": "C2/m", "cell": {"a": 18.699, "b": 3.594, "c": 8.942, "beta": 104.7}, "sites": [["Tl", "2a", 0, 0, 0], ["Cr", "2d", 0, 0.5, 0.5], ["Cr", "4i", 0.1571, 0, 0.4819], ["Cr", "4i", 0.2046, 0, 0.8336], ["Se", "4i", 0.0738, 0, 0.6613], ["Se", "4i", 0.2604, 0, 0.3425], ["Se", "4i", 0.3319, 0, 0.007], ["Se", "4i", 0.415, 0, 0.6789]]}}, "values": {"volume_Å3_per_atom": 21.29, "density_g_per_cm3": 6.11, "formation_energy_eV_per_atom": -0.865, "band_gap_eV": 0.35, "least_direct_gap_eV": 0.65, "magnetic_order": "ferromagnetic", "net_spin_moment_μB_per_formula_unit": 15.0, "largest_atomic_spin_moment_μB": 2.92}, "measured": ["Measured at an unlisted temperature: a = 18.699 Å, b = 3.594 Å, c = 8.942 Å and β = 104.70° (Klepp and Boller, Journal of Solid State Chemistry 48, 388, 1983; COD 1536714). The relaxed volume is 2.6% larger. In the measured cell, the relaxed fractional coordinates put every atom within 0.08 Å of its measured place."], "notes_on_the_results": {"notes": ["Relaxed TlCr₅Se₈: space group C2/m, 14 atoms in the primitive cell, 21.29 Å³ per atom, 6.11 g/cm³", "Neighbours: Tl has 10 Se (4 at 3.46, 4 at 3.68 and 2 at 3.73 Å) and 2 Tl at 3.65 Å. Cr1 has 6 Se (4 at 2.50 and 2 at 2.52 Å) [CrSe₆ octahedron, angles 86 to 94°]. Cr2 and Cr3 have 6 Se at 2.48 to 2.64 Å [CrSe₆ octahedron, angles 85 to 97°]. Se1 has 4 Cr (2 at 2.50, 1 at 2.51 and 1 at 2.55 Å) and 1 Tl at 3.73 Å. Se2 has 5 Cr (1 at 2.53, 2 at 2.61 and 2 at 2.64 Å). Se3 and Se4 have 3 Cr at 2.48 to 2.52 Å and 2 Tl at 3.46 to 3.68 Å. The shortest Cr–Cr distance is 3.13 Å.", "Formation energy: −0.865 eV per atom, from hcp Tl (space group P6_3/mmc), antiferromagnetic bcc Cr (space group Im-3m) and trigonal Se (space group P3_121).", "D3's coefficients for Cr aren't steady in this crystal. As its lengths go from 85% to 102%, their change moves D3's energy by 70 meV per atom, by the program s-dftd3. In our tests of HSE06+D3, crystals in which it moved by over 8 meV per atom typically came out 2% larger in volume than in r²SCAN+rVV10, and others 3% smaller. So this cell and its energy may be false.", "Magnetism: ferromagnetic, with a net moment of 15.00 μB per formula unit (μ₀M = 0.586 T). The moments within atomic spheres, whose radii are about 0.4 of each atom's shortest bond and so grow with it, are Cr1 2.88, Cr2 2.92, Cr3 2.92, Se1 −0.10, Se2 −0.08, Se3 −0.14, Se4 −0.11 μB.", "This is the lowest state found from 28 collinear starts. On the structure relaxed from parallel spins, rougher runs with fewer k-points give the states these energies in meV per Cr, by the share of pairs that are opposed: parallel, 0; all of Cr2–Cr3 at 3.13 Å, none of Cr1–Cr2 at 3.54 Å, none of Cr3–Cr3 at 3.54 Å, all of Cr2–Cr2 at 3.83 Å, all of Cr1–Cr3 at 4.60 Å and all of Cr2–Cr3 at 4.80 Å, +5.5; none of Cr2–Cr3 at 3.13 Å, none of Cr1–Cr2 at 3.54 Å, none of Cr3–Cr3 at 3.54 Å, all of Cr2–Cr2 at 3.83 Å, none of Cr1–Cr3 at 4.60 Å and none of Cr2–Cr3 at 4.80 Å, +9.6. With each relaxed and with the full k-points, the best other state lies 1.6 meV per Cr higher. The gap depends on that small lead: on the k-points of the final runs in r²SCAN+D3, the opposed order at +1.6 meV per Cr has a gap about 0.4 eV wider than this one's. The list leaves out further states, from +10.3 up.", "Band gap (r²SCAN+D3): 0.35 eV, indirect, from the zone-boundary point k = (1, 0, −0.5) to a point near k = (1, 0.47, −0.5). Both edges belong to the majority spin. The least direct gap within one spin is 0.65 eV, at a point near k = (0, 0.16, 0). Spin–orbit coupling, which is left out, may narrow or close this gap. In our tests on 202 insulators with thallium, pooled over methods from PBE and r²SCAN to hybrids and G₀W₀, it took 0.15 eV off the gap in the median, and up to 1.0. Here k is in the reciprocal axes of the conventional cell."], "on_the_method": {"caveats": ["D3's coefficients for Cr aren't steady in this crystal. As its lengths go from 85% to 102%, their change moves D3's energy by 70 meV per atom, by the program s-dftd3. In our tests of HSE06+D3, crystals in which it moved by over 8 meV per atom typically came out 2% larger in volume than in r²SCAN+rVV10, and others 3% smaller. So this cell and its energy may be false.", "D3's coefficients change steeply with this crystal's size, which may have given it a false cell, energy, modulus or magnetic order."]}}, "run_times": {"this_calculation": ["r²SCAN+D3 single point, 8 runs (14 atoms): from 11 s (60 k-points, light settings) to 57 s (40 k-points, spin-polarised) on 4 vCPUs, summing to 2.9 min.", "r²SCAN+D3 single point, 25 runs (spin-polarised): from 8 s (14 atoms, 80 k-points, light settings) to 59 s (56 atoms, 36 k-points, light settings) on 16 vCPUs, summing to 8.2 min.", "r²SCAN+D3 relaxation, 7 runs (spin-polarised): from 15 s (14 atoms, 144 k-points, 2 steps) to 49 s (28 atoms, 45 k-points, 9 steps) on 16 vCPUs (AMD EPYC), summing to 2.7 min.", "r²SCAN+D3 single point with band energies, 2 runs (14 atoms, 150 k-points, spin-polarised): 27 s (bands at 63 k-points) and 33 s (bands at 158 k-points) on 16 vCPUs (AMD EPYC).", "s-dftd3, D3 dispersion energies at several volumes (14 atoms): 1 s on 4 vCPUs (AMD EPYC).", "Together these used 3.4 vCPU-hours."]}}